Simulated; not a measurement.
{"formula": "CsCdNpSe3", "space_group": "Cmcm", "property": "magnetic ground state among collinear orders", "method": {"name": "r²SCAN+rVV10", "program": "dft", "known_error": "On compounds of Ce, Yb and the actinides in our tests, it told rightly whether a magnet has a net moment or is an antiferromagnet in 29 of 41, and gave moments to 30 of 43 that have no magnetic order."}, "notes": ["The moments are spins alone, and a site's is that within a sphere whose radius is about 0.4 of its atom's shortest bond.", "The values with spin–orbit coupling rest on a further run, with no atom moved and the spins started along c. All the others leave it out. A small change in an actinide's spin doesn't show that the coupling matters little.", "A partly filled 5f shell has several states in r²SCAN, and a calculation can end in one that is up to 0.1 eV per atom above the lowest, with another gap and another ranking of the magnetic orders.", "The moments on neptunium are the spins alone, without the orbital moment, which opposes the spin and is usually as large or larger. The real moments on neptunium, and their order, may be quite different, or they may vanish.", "r²SCAN puts the filled 5f levels of neptunium too high and the empty ones too low, so the real gap may be much wider than r²SCAN's.", "With spin–orbit coupling a gap in r²SCAN+rVV10 is usually too narrow, so it needn't be nearer the real one than the gap without."], "caution": "Some of these results are doubtful; see the notes after them.", "values": {"magnetic_order": "ferromagnetic", "kind_of_order_is_decided_in_this_method": false, "net_moment_μB_per_formula_unit": 4.0, "magnetisation_T": 0.24, "site_moments_μB": {"Np": 3.77}, "with_spin_orbit": {"sizes_of_spin_moments_μB": {"Np": 3.63}, "net_spin_moment_μB_per_formula_unit": 3.88}, "without_it_on_the_same_k_points": {"sizes_of_spin_moments_μB": {"Np": 3.77}, "net_spin_moment_μB_per_formula_unit": 4.0}, "list_of_orders": [{"order": "spins opposed in none of the Np–Np pairs at 4.36 Å, none at 5.66 Å and all at 8.17 Å", "energy_meV_per_magnetic_atom": -0.6}, {"order": "parallel spins", "energy_meV_per_magnetic_atom": 0}, {"order": "spins opposed in all of the Np–Np pairs at 4.36 Å, none at 5.66 Å and half at 8.17 Å", "energy_meV_per_magnetic_atom": 0.0}, {"order": "spins opposed in none of the Np–Np pairs at 4.36 Å, all at 5.66 Å and none at 8.17 Å", "energy_meV_per_magnetic_atom": 1.1}]}, "structure": {"cell": {"a": 4.356, "b": 15.743, "c": 11.317}, "sites": [["Cs", "4c", 0, 0.2575, 0.25], ["Cd", "4c", 0, 0.5417, 0.25], ["Np", "4a", 0, 0, 0], ["Se", "4c", 0, 0.9397, 0.25], ["Se", "8f", 0, 0.3769, 0.55]], "relaxed_in": "r²SCAN+rVV10", "starting_structure": "a calculated one from the Alexandria database"}, "ground_state": {"method": "r²SCAN+rVV10", "program": "dft", "energy_above_hull_meV_per_atom": 0}, "notes_on_the_results": {"notes": ["By their coarse meshes of k-points, the list's energies can be several meV off.", "The magnetic order is undecided, since the lowest states are too close to rank with confidence. One of them has opposed spins and no net moment, and the values are for another. The pairs that Se bridges at over 140° are Np–Se–Np at 5.66 Å (143°).", "This is the lowest state found from ten collinear starts. The list's distances and energies, per Np, are from rougher runs with fewer k-points, on the structure relaxed from parallel spins. With the full k-points, and relaxed only where that promised a gain, the best other state lies within 0.1 meV per Np of it. In the rougher runs, an opposed order at +1.9 meV per Np has a gap in r²SCAN+rVV10 that is 0.36 eV wider than parallel spins'. The list leaves out further states, from +1.1 up."]}}